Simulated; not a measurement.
{"formula": "W7MoSe16", "space_group": "P-6m2", "property": "vacancy", "of": {"defect": "Se vacancy", "site": ["Se", "6n", 0.5001, 0.4999, 0.3734], "charge": 0}, "method": {"name": "r²SCAN+rVV10 supercell, relaxed in a fixed cell", "program": "dft", "known_error": "In 25 pure metals the vacancy's energy was 0.3 eV from the measured one on average and up to 1.1 eV off, and five vacancies other than O's in compounds with a gap were 0.2 to 1.1 eV too low; no alloy or metallic compound was checked, and of magnetic compounds only two oxides, whose O vacancies were 0.3 and 0.9 eV too high."}, "notes": ["It is in a supercell of 72 atoms that repeats every 11.4 Å.", "In the compound the chemical potential of Se is at most its element's, and wherever it is lower, the vacancy costs less by as much.", "Only the neutral defect was calculated, though in a crystal with a gap a charged one may cost less.", "An element's sites are numbered in the order in which the structure lists them.", "The values leave out spin–orbit coupling."], "caution": "The crystal's structure or ground state is in some doubt; see the notes after the results.", "structure": {"cell": {"a": 6.602, "c": 13.143}, "sites": [["W", "1a", 0, 0, 0], ["W", "3j", 0.5, 0.5, 0], ["W", "3k", 0.8327, 0.1673, 0.5], ["Mo", "1d", "1/3", "2/3", 0.5], ["Se", "2g", 0, 0, 0.3737], ["Se", "2h", "1/3", "2/3", 0.1267], ["Se", "6n", 0.5001, 0.4999, 0.3734], ["Se", "6n", 0.8333, 0.1667, 0.1267]], "relaxed_in": "r²SCAN+rVV10", "starting_structure": "an ordered model of a disordered alloy, made by putting other elements into a structure from the Materials Project or the Crystallography Open Database and relaxing it with the learned potential PET-OMat"}, "values": {"formation_energy_with_its_atom_put_in_its_element_eV": 3.08, "the_same_with_no_atom_moved_eV": 3.38, "element_as": "trigonal Se (space group P3_121)", "change_of_net_moment_muB": 0.0}, "ground_state": {"method": "r²SCAN+rVV10", "program": "dft", "energy_above_hull_meV_per_atom": 0, "magnetic_order": "none"}, "notes_on_the_results": {"notes": ["Of the sites that DFT relaxed, the cheapest is Se3.", "Relaxing moves the nearest atoms: 2 W by 0.05 Å inwards on average; 1 Mo by 0.06 Å inwards.", "The crystal's gap in r²SCAN+rVV10 is 1.09 eV, and the vacancy leaves no level deep in it, and no free electrons or holes. Its empty levels lie down to about 0.3 eV under the conduction band, and its filled levels lie in the valence band or near it, so any electrons that it frees lie that low, which doesn't rule out a deep donor.", "A learned potential (PET-OMat) gave DFT its first guesses, and found no other low minimum by pushing the atoms around this vacancy. Also relaxed: Se4, 0.03 eV higher (its largest move is Se's 0.14 Å); Se2, 0.03 eV higher (its largest move is Se's 0.14 Å); Se1, 0.05 eV higher (its largest move is Se's 0.13 Å).", "The remaining notes are on the crystal's structure and ground state.", "At its size, the gap in r²SCAN+rVV10 is typically 20 to 40% too narrow, by our tests, and can be under half the real one."]}, "run_times": {"this_property": ["The learned potential PET-OMat, relaxations of a supercell with a vacancy (71 atoms, 4 defect positions): 50 s on 16 vCPUs (AMD EPYC).", "r²SCAN+rVV10 relaxation in a fixed cell, 5 runs (2×2×2 k-mesh): from 45 s to 60 s (both of those: 71 atoms, 5 steps) on 16 vCPUs (AMD EPYC), summing to 4.5 min.", "r²SCAN+rVV10 single point, 16 runs (71 atoms): from 20 s (2×2×2 k-mesh) to 73 s (2×2×2 k-mesh, spin-polarised) on 16 vCPUs (AMD EPYC), summing to 14 min.", "r²SCAN+rVV10 single point, 2 runs (24 atoms): 23 s (24 k-points) and 33 s (54 k-points) on 4 vCPUs (AMD EPYC).", "Together these used 5.2 vCPU-hours.", "Its runs, timed or not, include those on the perfect crystal, but not any shared ones behind its element's energy."]}}